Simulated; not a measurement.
{"formula": "Sc2Nb3Ge4", "space_group": "P2_1/c", "property": "plasma frequency and Fermi velocity", "method": {"name": "r²SCAN", "program": "The DFT code and BoltzTraP2 26.3.1", "known_error": "In our tests on 28 metals, its plasma frequencies missed the measured ones by 13% in the median and were mostly too high, most of all in the magnets Fe and FeSn, at 1.7 and 2.6 times the measured."}, "notes": ["BoltzTraP2 interpolated the bands from 490 irreducible k-points. The sums over the Fermi surface are at 300 K, without spin–orbit coupling. The plasma frequency is Drude's, unscreened. All electrons are taken to have one mean free path λ, which isn't calculated. Correlations that make electrons heavier are left out."], "caution": "The crystal's structure or ground state is in some doubt; see the notes after the results.", "structure": {"cell": {"a": 7.014, "b": 7.02, "c": 6.842, "beta": 109.53}, "sites": [["Sc", "4e", 0.3137, 0.1725, 0.4426], ["Nb", "2a", 0, 0, 0], ["Nb", "4e", 0.2464, 0.6792, 0.2553], ["Ge", "4e", 0.0179, 0.1317, 0.635], ["Ge", "4e", 0.4195, 0.5303, 0.6496]], "relaxed_in": "r²SCAN", "starting_structure": "a calculated one from the Alexandria database"}, "values": {"plasma_frequency_eV": 2.42, "rms_fermi_velocity_1e5_m_per_s": 3.03, "resistivity_times_mean_free_path_1e-16_ohm_m2": 27.1, "lowest_plasma_frequency_eV": 2.26, "highest_plasma_frequency_eV": 2.61, "resistivity_times_mean_free_path_along_best_axis_1e-16_ohm_m2": 23.3, "resistivity_times_mean_free_path_along_worst_axis_1e-16_ohm_m2": 31.7}, "ground_state": {"method": "r²SCAN", "program": "dft", "energy_above_hull_meV_per_atom": 8, "magnetic_order": "none"}, "notes_on_the_results": {"notes": ["The plasma frequency is 2.61 eV along b, 2.37 at 2° from c and 2.26 at 2° from the normal to the bc plane, with a root mean square of 2.42. On their own k-mesh, these sums have 0.43 states per eV and atom at the Fermi level.", "The resistivity times λ is 23.3 × 10⁻¹⁶ Ω m² along b, 27.5 at 2° from c and 31.7 at 2° from the normal to the bc plane, with a harmonic mean of 27.1.", "The remaining notes are on the crystal's structure and ground state.", "The crystal lies 8 meV per atom above another structure of this formula, one from the Materials Project in space group Pnma."]}, "run_times": {"this_property": ["r²SCAN single point with band energies, 5 runs (18 atoms, 144 k-points): from 23 s (bands at 75 k-points) to 72 s (bands at 320 k-points) on 16 vCPUs, summing to 4.3 min.", "BoltzTraP2, band interpolation and Boltzmann transport, 3 runs (18 atoms, 8 bands): from 2 s (490 irreducible k-points) to 5 s (198 irreducible k-points) on 4 vCPUs (Intel Xeon), summing to 11 s.", "Together these used 70 vCPU-minutes."]}}